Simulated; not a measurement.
{"formula": "La8ScIn2", "space_group": "Immm", "property": "Bader charges", "method": {"name": "r²SCAN, with Bader's analysis of the density", "program": "our DFT code", "known_error": "In our tests on over 100 crystals, our DFT code's and VASP's mean charges of an element differed by 0.01 e in the median, and by about 0.3 e at most, in perchlorates, where our DFT code's match a calculation with all the electrons."}, "notes": ["Sites are numbered by element in the order of the structure's list, and are given only where an element's atoms differ by 0.05 e or more.", "A Bader charge is not an oxidation state: in a salt it's usually smaller, and in an alloy it also counts how the atoms share the space.", "Our own script averages the atoms' charges, and gives any maximum of the density on a bond between two like atoms of a non-metal or metalloid to those atoms.", "Electrons between the atoms, as in an electride, count as an atom's unless the density has a maximum there."], "caution": "The crystal's structure or ground state is in some doubt; see the notes after the results.", "structure": {"cell": {"a": 5.31, "b": 8.928, "c": 15.923}, "sites": [["La", "4g", 0, 0.327, 0], ["La", "4i", 0, 0, 0.1439], ["La", "8l", 0, 0.2214, 0.3438], ["Sc", "2b", 0, 0.5, 0.5], ["In", "4j", 0.5, 0, 0.3049]], "relaxed_in": "r²SCAN", "starting_structure": "a calculated one from the Alexandria database"}, "values": {"mean_charges_e": {"La": 0.47, "Sc": -0.17, "In": -1.78}, "charges_of_unlike_sites_e": {"La1": 0.35, "La2": 0.31, "La3": 0.6}, "mean_basin_volumes_Å3": {"La": 33.3, "Sc": 30.2, "In": 40.4}}, "ground_state": {"method": "r²SCAN", "program": "our DFT code", "energy_above_hull_meV_per_atom": 85, "magnetic_order": "antiferromagnetic"}, "notes_on_the_results": {"notes": ["The remaining notes are on the crystal's structure and ground state.", "DFT often gives a metal weak moments that the real one lacks, so this one's may not be real."]}, "run_times": {"this_property": ["Our DFT code, r²SCAN single point with Bader charges (22 atoms, 120 k-points, spin-polarised): 2.3 min on 16 vCPUs (Intel Xeon)."]}}